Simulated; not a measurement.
{"formula": "FrNpSe2", "space_group": "P6_3/mmc", "property": "refractive index and optical absorption", "method": {"name": "r²SCAN+rVV10 by independent particles, moved to HSE06's gap, without excitons, local fields, phonons or spin–orbit coupling", "program": "dft", "known_error": "In our test on PbTe, whose gap spin–orbit coupling nearly closes, this method falsely made it a solar cell of 28% efficiency."}, "notes": ["Spin–orbit coupling, which is left out, splits a partly filled f shell, and may change the gap and this spectrum markedly.", "The onsets share the error of HSE06's gap. We have no test on such magnets, and in our tests on four magnetic dioxides of actinides HSE06 missed the measured gap by 0.3 eV on average.", "The remaining notes are on the crystal's structure and ground state.", "Nearly all the compounds of Fr from which the hull is built are copies of like elements' compounds, so a missing competing phase is likelier than usual.", "A partly filled 5f shell has several states in r²SCAN, and a calculation can end in one that is up to 0.1 eV per atom above the lowest, with another gap and another ranking of the magnetic orders.", "The ground state's moments on neptunium are the spins alone, without the orbital moments that spin–orbit coupling brings. The real moments on neptunium, and their order, may be quite different, or they may vanish.", "r²SCAN puts the filled 5f levels of neptunium too high and the empty ones too low, so the real gap may be much wider than r²SCAN's.", "The ground state's two gaps alone don't show whether spin–orbit coupling has inverted the bands.", "With spin–orbit coupling a gap in r²SCAN+rVV10 is usually too narrow, unless the bands are inverted, so it needn't be nearer the real one than the gap without.", "r²SCAN+rVV10 can choose the wrong magnetic order, or give one to a crystal that really has none."], "caution": "Some of these results are doubtful; see the notes after them.", "structure": {"cell": {"a": 4.349, "c": 16.968}, "sites": [["Fr", "2c", "1/3", "2/3", 0.25], ["Np", "2a", 0, 0, 0], ["Se", "4f", "1/3", "2/3", 0.5933]], "relaxed_in": "r²SCAN+rVV10", "starting_structure": "a guess, made by putting other elements into another crystal's structure, with its cell estimated from like compounds, by learned potentials and a fit to DFT's volumes"}, "values": {"refractive_index_at_long_wavelengths": 2.44, "electronic_permittivity": 5.95, "refractive_index_at_589_nm": 2.66, "refractive_index_at_589_nm_by_polarisation": {"across c": 2.73, "along c": 2.45}, "birefringence_at_long_wavelengths": 0.357, "birefringence_at_589_nm": 0.435, "abbe_number": null, "onset_of_direct_absorption_at_1_per_μm_eV": 1.68, "onset_above_band_gap_eV": 0.15, "onset_of_direct_absorption_at_10_per_μm_eV": 2.09, "direct_absorption_at_589_nm_per_μm": 10, "efficiency_of_an_ideal_solar_cell_0.5_μm_thick_by_direct_absorption_percent": 26.0}, "ground_state": {"method": "r²SCAN+rVV10", "program": "dft", "energy_above_hull_meV_per_atom": 0, "magnetic_order": "antiferromagnetic", "kind_of_order_is_decided_in_this_method": false}, "notes_on_the_results": {"notes": ["Spin–orbit coupling takes much of r²SCAN+rVV10's gap, so this spectrum, which lacks it, may be far from the real one.", "Every transition is moved up by 0.84 eV, which makes the least direct gap 1.68 eV, as in HSE06. The band gap in HSE06 is 1.53 eV, and without phonons nothing is absorbed between the two.", "The transition across r²SCAN+rVV10's least direct gap, at M, is weak: its Kane energy 2|p|²/m is 0.77 eV, as a mean over polarisations (1.1 across c and 0.00 along c). The first transition at that point whose mean Kane energy is 1 eV or more lies 2.71 eV higher.", "Some polarisation reaches 1 per μm at 1.68 eV, and at 1.84 eV all of them do, a spread of 0.16 eV. By axis, it is first reached at 1.68 eV across c and 1.84 eV along c.", "Up to 9 eV, the mean ε₂, smoothed by 0.1 eV, has peaks of 3.1 at 2.2 eV, 2.4 at 2.9 eV, 5.3 at 5.1 eV and 8.0 at 7.8 eV.", "Light of 589 nm lies above the direct gap, so the index there is the real part of a complex one, which we haven't tested and which can change fast with the wavelength. The mean index doesn't rise from 656 nm to 486, where it is 2.72 and 2.35, so it has no Abbe number.", "The mean indices, the absorption, its onsets and the efficiency are from n and k averaged over the three principal polarisations, whose permittivities are the eigenvalues of the complex tensor. The electronic permittivity is the mean of those eigenvalues in the static limit, and so needn't be the mean index squared. At 589 nm the three polarisations have indices of 2.45, 2.64 and 2.89, and coefficients 4πk/λ of 2.7, 3.1 and 25 per μm. The calculated state has less symmetry than the space group, so the principal polarisations aren't those that the space group singles out, and this spectrum is that of one domain. A figure across c is from ε averaged over that plane. The onsets that are given for single polarisations are for linear ones, which needn't be these. Where the polarisations differ much, a real film or powder can be far from their mean, depending on its grains' size and orientation.", "Sunlight (AM1.5G) offers 28.0 mA/cm² above the band gap of 1.53 eV, of which a film 500 nm thick on a mirror, with no reflection at its front, absorbs 23.0 by direct transitions. With only the radiative loss of a perfect absorber with that gap, a film's efficiency would be 26.0%. That is as uncertain as the absorption near the edge.", "The shift exceeds the gap that it corrects, so the strength of the absorption near the edge is uncertain. Where that absorption is strong, the index is uncertain too, even at long wavelengths. In a magnet one shift for all transitions is crude, and those within an ion's own shell, which colour many such crystals, are missing. Its magnetic order, with its orbitals, has less symmetry than the given structure, and so adds to any difference between polarisations. Domains, or warmth, would average that part out. With Np, spin–orbit coupling could lower the edge by anything from almost nothing to about 1.2 eV, and no value from this spectrum is corrected for that. If p, d or f levels of Np form a band edge, spin–orbit coupling mixes them, which can brighten a weak or forbidden transition, though not one that parity forbids, and can shrink the spread between polarisations. r²SCAN+rVV10 misplaces the f levels of Np, so the transitions from or to them are unreliable.", "The order of its spins splits polarisations that the given structure makes alike, so the spread of the onsets is unsure, and the birefringence may owe something to that order.", "The remaining notes are on the crystal's structure and ground state.", "A distortion to a lower symmetry shifts atoms by up to 0.01 Å, which is averaged out in the structure that is given."]}, "run_times": {"this_property": ["HSE06 single point with band energies, with its SCF unconverged, 2 runs (8 atoms, 30 k-points, bands at 4 k-points, spin-polarised): 1.8 to 2.0 min each on 32 vCPUs (Intel Xeon).", "PBEsol+U single point, 3 runs (8 atoms, 12 k-points, spin-polarised): 22 s to 7.7 min each on 4 vCPUs (Intel Xeon), summing to 8.7 min.", "PBEsol+U search for the lowest filling of the orbitals (8 atoms, 12 k-points, spin-polarised, light settings): 5.2 min on 4 vCPUs (Intel Xeon).", "HSE06 single point with band energies (8 atoms, 30 k-points, bands at 4 k-points, spin-polarised): 7.4 min on 32 vCPUs (Intel Xeon).", "r²SCAN+rVV10 single point with independent-particle optics, 2 runs (8 atoms, 324 k-points, spin-polarised): 4.2 min (1 k-point for the optics, 38 empty bands) and 22 min (72 empty bands, k·p interpolation between the k-points) on 16 vCPUs (Intel Xeon).", "Together these used 14 vCPU-hours."]}}